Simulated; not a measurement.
{"formula": "La2Ir4AuAs3", "space_group": "P-4m2", "property": "Bader charges", "method": {"name": "r²SCAN, with Bader's analysis of the density", "program": "our DFT code", "known_error": "In our tests on over 100 crystals, our DFT code's and VASP's mean charges of an element differed by 0.01 e in the median, and by about 0.3 e at most, in perchlorates, where our DFT code's match a calculation with all the electrons."}, "notes": ["Sites are numbered by element in the order of the structure's list, and are given only where an element's atoms differ by 0.05 e or more.", "A Bader charge is not an oxidation state: in a salt it's usually smaller, and in an alloy it also counts how the atoms share the space.", "Our own script averages the atoms' charges, and gives any maximum of the density on a bond between two like atoms of a non-metal or metalloid to those atoms.", "Electrons between the atoms, as in an electride, count as an atom's unless the density has a maximum there.", "The values leave out spin–orbit coupling."], "structure": {"cell": {"a": 4.245, "c": 10.563}, "sites": [["La", "2g", 0, 0.5, 0.255], ["Ir", "1a", 0, 0, 0], ["Ir", "1b", 0.5, 0.5, 0], ["Ir", "2g", 0, 0.5, 0.6456], ["Au", "1c", 0.5, 0.5, 0.5], ["As", "1d", 0, 0, 0.5], ["As", "2g", 0, 0.5, 0.8688]], "relaxed_in": "r²SCAN", "starting_structure": "a calculated one from the Alexandria database"}, "values": {"mean_charges_e": {"La": 1.65, "Ir": -0.68, "Au": -0.4, "As": -0.07}, "charges_of_unlike_sites_e": {"Ir1": -0.56, "Ir2": -0.56, "Ir3": -0.79, "As1": -0.16, "As2": -0.02}, "mean_basin_volumes_Å3": {"La": 20.0, "Ir": 20.5, "Au": 19.0, "As": 16.4}}, "ground_state": {"method": "r²SCAN", "program": "our DFT code", "energy_above_hull_meV_per_atom": 103, "magnetic_order": "none"}, "run_times": {"this_property": ["Our DFT code, r²SCAN single point with Bader charges (10 atoms, 486 k-points): 58 s on 4 vCPUs (Intel Xeon)."]}}